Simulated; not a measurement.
{"formula": "KI", "space_group": "Fm-3m", "property": "spin–orbit splittings at the band edges", "method": {"name": "r²SCAN with spin–orbit coupling", "program": "dft", "known_error": "In our tests on 11 semiconductors with no atom heavier than tellurium, r²SCAN's split-off energies were typically 5% under the measured ones (in Carrier and Wei, arXiv:cond-mat/0403409), while its gaps are usually too narrow, and its spin splittings have had only one test against measurement (Sakano et al., arXiv:1205.3005)."}, "notes": ["The bands, and so the gap, were made self-consistent with spin–orbit coupling, with no atom moved.", "The crystal has an inversion, which with time reversal keeps every level twofold, so no band's spins are split.", "The remaining notes are on the crystal's structure and ground state.", "The gap of a halide in r²SCAN+rVV10 is typically 25 to 35% too narrow, by our tests.", "With spin–orbit coupling a gap in r²SCAN+rVV10 is usually too narrow, so it needn't be nearer the real one than the gap without."], "caution": "The crystal's structure or ground state is in some doubt; see the notes after the results.", "structure": {"cell": {"a": 7.005}, "sites": [["K", "4a", 0, 0, 0], ["I", "4b", 0.5, 0.5, 0.5]], "relaxed_in": "r²SCAN+rVV10", "starting_structure": "a measured one from the Crystallography Open Database"}, "values": {"r²SCAN_gap_without_the_coupling_eV": 4.68, "r²SCAN_gap_with_the_coupling_eV": 4.36, "valence_top_at": "Γ", "conduction_bottom_at": "Γ", "valence_split_off_energy_eV": 1.01, "valence_spin_splitting_meV": 0, "valence_spin_splitting_coefficient_α_eV_Å": 0, "conduction_spin_splitting_meV": 0, "conduction_spin_splitting_coefficient_α_eV_Å": 0}, "measured": ["The measured band gap is 6.2 eV, at 10 K, by optical absorption, taken here to be of the form with space group Fm-3m (quoted by Bhandari, Optics, 2020).", "A measured gap includes the effects of vibrations and of spin–orbit coupling, which usually narrow it, and an optical one is lower again by the exciton's binding. Where the gap is indirect, a value that isn't said to be direct or indirect may be the lowest direct gap.", "Measured: band gap 6.3 eV.", "Measured: band gap 6.0 eV (rocksalt)."], "ground_state": {"method": "r²SCAN+rVV10", "program": "dft", "energy_above_hull_meV_per_atom": 0, "magnetic_order": "none"}, "notes_on_the_results": {"notes": ["Without the coupling, the valence edge at Γ is a threefold level. With it, the edge there is fourfold, counting spins, and a twofold level lies 1.01 eV lower, which is the split-off energy.", "Without the coupling, the conduction edge isn't a threefold level that lies clear of the other bands, so it gets no split-off energy.", "The remaining notes are on the crystal's structure and ground state.", "Only estimates put some other structures of this formula higher, so one may still be lower. They rest partly on a stored DFT result in the DFT code's r²SCAN, shifted by a fit to the scale of the DFT code's r²SCAN+rVV10, and partly on structures that a learned potential relaxed, and DFT didn't."]}, "run_times": {"this_property": ["r²SCAN single point, 2 runs (2 atoms): 3 s (5×5×5 k-mesh) and 5 s (432 k-points) on 4 vCPUs (AMD EPYC).", "r²SCAN single point with band energies, 2 runs (2 atoms, 5×5×5 k-mesh): 4 s (bands at 2 k-points) and 5 s (bands at 47 k-points) on 4 vCPUs (AMD EPYC).", "r²SCAN+SOC single point with band energies (2 atoms, 5×5×5 k-mesh, with a search for the band edges over many further k-points): 6 s on 4 vCPUs (AMD EPYC).", "Together these used 92 vCPU-seconds."]}}